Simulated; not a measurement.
{"series": "added X (11.9 per nm², or 3/4 for each (1×1) cell of the unreconstructed face), on bare Ru(0001)", "what_changes": "the halogen X", "about": "These values are gathered from the members' own records, and the series may have further members that aren't given here. A pair of members is compared in the methods that have both. The methods disagree on it if two put it in opposite orders, each by more than any stated margin, and it's otherwise too close to tell if one is within that margin. Signs are counted likewise. A percentage is null where the mean size is within the margin. Agreement between methods doesn't show that they're right.", "quantities": [{"quantity": "the mean energy of 1/2 X₂(g) → X(surface), in eV", "methods_and_checks": ["r²SCAN+rVV10, on the lowest structures that a search on learned potentials and DFT's relaxations found. A mean or a change counts from the starting surface. RPBE and rev-vdW-DF2 are single points on the r²SCAN+rVV10 structures and lattice, and of those only rev-vdW-DF2 has dispersion. The cell keeps the untreated lattice, so a modified layer can be strained. Energies have no zero-point, thermal or spin–orbit terms, and none is a barrier. Against measurements, r²SCAN+rVV10 overbound atoms on metals by a mean 12% of their bonds (28% for halogens), where RPBE erred by 5%, and its shifts of levels were off by 38%. Both missed our marks."], "members": [{"member": "F", "note": "The added atoms lie on the surface, and break none of its back bonds.", "r²SCAN+rVV10": -3.17, "RPBE": -2.54, "rev-vdW-DF2": -2.92}, {"member": "Cl", "note": "The added atoms lie on the surface, and break none of its back bonds.", "r²SCAN+rVV10": -2.05, "RPBE": -1.19, "rev-vdW-DF2": -1.84}, {"member": "Br", "note": "Back bonds broken in the cell: 9. Added atoms that lie beneath a neighbour: 3. Atoms other than H, N, O, S and halogens that lie over 1.2 Å from the starting places that they best match: 1 Ru (up to 5.2 Å; 1 lifted by over 1.5 Å, and at most 3.9). A structure with no broken back bond, and no added atom beneath a neighbour, is within 0.01 eV for each added atom, which is too near to rank.", "r²SCAN+rVV10": -1.61, "RPBE": -0.88, "rev-vdW-DF2": -1.39}, {"member": "I", "note": "Back bonds broken in the cell: 9. Added atoms that lie beneath a neighbour: 3. Atoms other than H, N, O, S and halogens that lie over 1.2 Å from the starting places that they best match: 1 Ru (up to 3.9 Å; 1 lifted by over 1.5 Å, and at most 3.8). Of the added I, 2 pairs lie only 3.33 Å apart, against 2.67 in I₂(g). That is beyond our limit for a bond, and they may be partly bonded or only crowded.", "r²SCAN+rVV10": -1.32, "RPBE": -0.56, "rev-vdW-DF2": -1.15}], "agreement": {"margin": 0.03, "all methods": {"on_each_member's_sign": {"agree": 4, "disagree": 0}, "on_each_pair's_order": {"agree": 6, "disagree": 0}}, "RPBE against r²SCAN+rVV10": {"on_each_member's_sign": {"agree": 4, "disagree": 0}, "on_each_pair's_order": {"agree": 6, "disagree": 0}, "mean_difference": 0.745, "mean_absolute_difference_as_percent_of_the_mean_size": 36.6, "mean_absolute_difference_in_changes_between_members_as_percent_of_their_mean_size": 12.0}, "rev-vdW-DF2 against r²SCAN+rVV10": {"on_each_member's_sign": {"agree": 4, "disagree": 0}, "on_each_pair's_order": {"agree": 6, "disagree": 0}, "mean_difference": 0.213, "mean_absolute_difference_as_percent_of_the_mean_size": 10.4, "mean_absolute_difference_in_changes_between_members_as_percent_of_their_mean_size": 4.2}}}, {"quantity": "the change of the work function, in eV", "methods_and_checks": [{"for": ["F", "Cl"], "about": "r²SCAN+rVV10, on the lowest structures that a search on learned potentials and DFT's relaxations found. A mean or a change counts from the starting surface. RPBE and rev-vdW-DF2 are single points on the r²SCAN+rVV10 structures and lattice, and of those only rev-vdW-DF2 has dispersion. The cell keeps the untreated lattice, so a modified layer can be strained. Energies have no zero-point, thermal or spin–orbit terms, and none is a barrier. Against measurements, r²SCAN+rVV10 overbound atoms on metals by a mean 12% of their bonds (28% for halogens), where RPBE erred by 5%, and its shifts of levels were off by 38%. Both missed our marks."}, {"for": ["Br", "I"], "about": "r²SCAN+rVV10, on the lowest structures that a search on learned potentials and DFT's relaxations found. A mean or a change counts from the starting surface. RPBE and rev-vdW-DF2 are single points on the r²SCAN+rVV10 structures and lattice, and of those only rev-vdW-DF2 has dispersion. The cell keeps the untreated lattice, so a modified layer can be strained. Energies have no zero-point, thermal or spin–orbit terms, and none is a barrier. Against measurements, r²SCAN+rVV10 overbound atoms on metals by a mean 12% of their bonds (28% for halogens), where RPBE erred by 5%, and its shifts of levels were off by 38%. Both missed our marks. A rebuilt layer's shift of levels depends on the structure that its search ended in, which all the methods share. In 76 such layers a second search moved it by a mean 22% (0.24 eV) in r²SCAN+rVV10, and by up to 2 eV, with a change of sign. It moved 78 plain overlayers' shifts by a mean 4%, and seven of those by 0.05 to 0.5 eV."}], "members": [{"member": "F", "r²SCAN+rVV10": 2.35, "RPBE": 2.19, "rev-vdW-DF2": 2.13}, {"member": "Cl", "r²SCAN+rVV10": 0.74, "RPBE": 0.69, "rev-vdW-DF2": 0.56}, {"member": "Br", "r²SCAN+rVV10": 1.01, "RPBE": 0.99, "rev-vdW-DF2": 0.81}, {"member": "I", "r²SCAN+rVV10": 1.03, "RPBE": 0.97, "rev-vdW-DF2": 0.76}], "agreement": {"margin": 0.03, "all methods": {"on_each_member's_sign": {"agree": 4, "disagree": 0}, "on_each_pair's_order": {"agree": 5, "disagree": 0, "too_close_to_tell": 1}}, "RPBE against r²SCAN+rVV10": {"on_each_member's_sign": {"agree": 4, "disagree": 0}, "on_each_pair's_order": {"agree": 5, "disagree": 0, "too_close_to_tell": 1}, "mean_difference": -0.0725, "mean_absolute_difference_as_percent_of_the_mean_size": 5.7, "mean_absolute_difference_in_changes_between_members_as_percent_of_their_mean_size": 8.9}, "rev-vdW-DF2 against r²SCAN+rVV10": {"on_each_member's_sign": {"agree": 4, "disagree": 0}, "on_each_pair's_order": {"agree": 5, "disagree": 0, "too_close_to_tell": 1}, "mean_difference": -0.218, "mean_absolute_difference_as_percent_of_the_mean_size": 17.0, "mean_absolute_difference_in_changes_between_members_as_percent_of_their_mean_size": 6.0}}}, {"quantity": "the energy to take off RuX(g), in eV", "methods_and_checks": ["r²SCAN+rVV10. Each value is one local removal from the lowest structure that a search found, with ligands from within 5 Å. What stays behind was only relaxed, so a value is an upper bound, and can jump by several eV between members with the atom that was within reach and how well its hole heals. All the methods share those structures, so their agreement doesn't make such a jump a trend in etching. None has been checked against a measurement. RPBE and rev-vdW-DF2 are single points on the r²SCAN+rVV10 structures and lattice, and of those only rev-vdW-DF2 has dispersion. The cell keeps the untreated lattice, so a modified layer can be strained. Energies have no zero-point, thermal or spin–orbit terms, and none is a barrier."], "members": [{"member": "F", "note": "Bonds cut: 9 Ru–Ru. It had 1 of its 1 ligand already.", "r²SCAN+rVV10": 6.88, "RPBE": 5.47, "rev-vdW-DF2": 7.09}, {"member": "Cl", "note": "Bonds cut: 9 Ru–Ru. It had 1 of its 1 ligand already.", "r²SCAN+rVV10": 6.92, "RPBE": 5.11, "rev-vdW-DF2": 7.26}], "agreement": {"margin": 0.03, "all methods": {"on_each_member's_sign": {"agree": 2, "disagree": 0}, "on_each_pair's_order": {"agree": 0, "disagree": 1}}, "RPBE against r²SCAN+rVV10": {"on_each_member's_sign": {"agree": 2, "disagree": 0}, "on_each_pair's_order": {"agree": 0, "disagree": 1}, "mean_difference": -1.61, "mean_absolute_difference_as_percent_of_the_mean_size": 23.3, "mean_absolute_difference_in_changes_between_members_as_percent_of_their_mean_size": 1000.0}, "rev-vdW-DF2 against r²SCAN+rVV10": {"on_each_member's_sign": {"agree": 2, "disagree": 0}, "on_each_pair's_order": {"agree": 1, "disagree": 0}, "mean_difference": 0.275, "mean_absolute_difference_as_percent_of_the_mean_size": 4.0, "mean_absolute_difference_in_changes_between_members_as_percent_of_their_mean_size": 325.0}}}, {"quantity": "the energy to take off RuX₄(g), in eV", "methods_and_checks": ["r²SCAN+rVV10. Each value is one local removal from the lowest structure that a search found, with ligands from within 5 Å. What stays behind was only relaxed, so a value is an upper bound, and can jump by several eV between members with the atom that was within reach and how well its hole heals. All the methods share those structures, so their agreement doesn't make such a jump a trend in etching. None has been checked against a measurement. RPBE and rev-vdW-DF2 are single points on the r²SCAN+rVV10 structures and lattice, and of those only rev-vdW-DF2 has dispersion. The cell keeps the untreated lattice, so a modified layer can be strained. Energies have no zero-point, thermal or spin–orbit terms, and none is a barrier."], "members": [{"member": "F", "note": "Bonds cut: 9 Ru–Ru and 10 Ru–F. It had 2 of its 4 ligands, and took 2 from other atoms. With the rest in its lowest known form it would be 4.96 eV in r²SCAN+rVV10.", "r²SCAN+rVV10": 5.3, "RPBE": 2.8, "rev-vdW-DF2": 5.11}, {"member": "Cl", "note": "Bonds cut: 7 Ru–Cl and 9 Ru–Ru. It had 1 of its 4 ligands, and took 3 from other atoms.", "r²SCAN+rVV10": 4.27, "RPBE": 0.42, "rev-vdW-DF2": 4.09}, {"member": "Br", "note": "Bonds cut: 3 Ru–Br. It had 4 of its 4 ligands already.", "r²SCAN+rVV10": 1.89, "RPBE": -0.44, "rev-vdW-DF2": 1.56}, {"member": "I", "note": "Bonds cut: 3 Ru–I. It had 4 of its 4 ligands already. With the rest in its lowest known form it would be 1.26 eV in r²SCAN+rVV10.", "r²SCAN+rVV10": 1.62, "RPBE": -0.81, "rev-vdW-DF2": 1.45}], "agreement": {"margin": 0.03, "all methods": {"on_each_member's_sign": {"agree": 2, "disagree": 2}, "on_each_pair's_order": {"agree": 6, "disagree": 0}}, "RPBE against r²SCAN+rVV10": {"on_each_member's_sign": {"agree": 2, "disagree": 2}, "on_each_pair's_order": {"agree": 6, "disagree": 0}, "mean_difference": -2.78, "mean_absolute_difference_as_percent_of_the_mean_size": 84.9, "mean_absolute_difference_in_changes_between_members_as_percent_of_their_mean_size": 34.5}, "rev-vdW-DF2 against r²SCAN+rVV10": {"on_each_member's_sign": {"agree": 4, "disagree": 0}, "on_each_pair's_order": {"agree": 6, "disagree": 0}, "mean_difference": -0.217, "mean_absolute_difference_as_percent_of_the_mean_size": 6.7, "mean_absolute_difference_in_changes_between_members_as_percent_of_their_mean_size": 3.7}}}, {"quantity": "the energy to take off RuX₃(g), in eV", "methods_and_checks": ["r²SCAN+rVV10. Each value is one local removal from the lowest structure that a search found, with ligands from within 5 Å. What stays behind was only relaxed, so a value is an upper bound, and can jump by several eV between members with the atom that was within reach and how well its hole heals. All the methods share those structures, so their agreement doesn't make such a jump a trend in etching. None has been checked against a measurement. RPBE and rev-vdW-DF2 are single points on the r²SCAN+rVV10 structures and lattice, and of those only rev-vdW-DF2 has dispersion. The cell keeps the untreated lattice, so a modified layer can be strained. Energies have no zero-point, thermal or spin–orbit terms, and none is a barrier."], "members": [{"member": "Cl", "note": "Bonds cut: 6 Ru–Cl and 9 Ru–Ru. It had 1 of its 3 ligands, and took 2 from other atoms.", "r²SCAN+rVV10": 4.07, "RPBE": 1.01, "rev-vdW-DF2": 4.31}, {"member": "Br", "note": "Bonds cut: 3 Ru–Br. It had 3 of its 3 ligands already.", "r²SCAN+rVV10": 2.26, "RPBE": 0.76, "rev-vdW-DF2": 2.32}, {"member": "I", "note": "Bonds cut: 3 Ru–I. It had 3 of its 3 ligands already.", "r²SCAN+rVV10": 2.41, "RPBE": 0.73, "rev-vdW-DF2": 2.55}], "agreement": {"margin": 0.03, "all methods": {"on_each_member's_sign": {"agree": 3, "disagree": 0}, "on_each_pair's_order": {"agree": 2, "disagree": 0, "too_close_to_tell": 1}}, "RPBE against r²SCAN+rVV10": {"on_each_member's_sign": {"agree": 3, "disagree": 0}, "on_each_pair's_order": {"agree": 2, "disagree": 0, "too_close_to_tell": 1}, "mean_difference": -2.08, "mean_absolute_difference_as_percent_of_the_mean_size": 71.4, "mean_absolute_difference_in_changes_between_members_as_percent_of_their_mean_size": 86.2}, "rev-vdW-DF2 against r²SCAN+rVV10": {"on_each_member's_sign": {"agree": 3, "disagree": 0}, "on_each_pair's_order": {"agree": 3, "disagree": 0}, "mean_difference": 0.147, "mean_absolute_difference_as_percent_of_the_mean_size": 5.0, "mean_absolute_difference_in_changes_between_members_as_percent_of_their_mean_size": 9.9}}}]}